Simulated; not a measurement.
{"formula": "LaMo(PO4)2", "space_group": "P-3m1", "property": "infrared spectrum", "method": {"name": "r²SCAN+U (U = 2.7 eV on Mo), from the harmonic vibrations at Γ and the Born charges, with those charges from Berry phases, and with the electronic permittivity in HSE06", "program": "dft", "known_error": "In our tests of r²SCAN on 200 measured infrared and Raman lines of 41 crystals, half of the frequencies were within 1.6% and nine in ten within 7%, soft ones worst, but no intensity was compared with a measurement; none of those tests was on a magnet."}, "notes": ["In our tests HSE06's electronic permittivity was 5% below the measured one in MnO, and 7 to 25% below PBEsol+U's in four oxides.", "By symmetry, the optical modes are 4A1g + 5Eg, seen in Raman spectra alone; 5A2u + 6Eu, seen in infrared spectra alone; and A1u + A2g, seen in neither.", "Only a few kinds of bond are examined in naming a mode's motion, so it may also stretch others.", "The magnetic order has less symmetry than the atoms, and the modes are averaged over its domains, so any splitting that it causes is left out.", "The lines are at their harmonic, transverse frequencies, and a negative one is imaginary. Stability away from Γ wasn't calculated. Intensities are areas, averaged over directions and for a mole of the formula as it's written. A relative one has the largest as 100, and is null where symmetry forbids the line. Brackets give the direction of the field that is absorbed. Only the main shares of the kinetic energy are given.", "The remaining notes are on the crystal's structure and ground state.", "A non-collinear magnetic order, of which none was calculated, may be lower.", "The gap in r²SCAN+U may be too narrow, but a U on Mo or W can also open a gap in a crystal that is really a metal.", "r²SCAN+U can choose the wrong magnetic order, or give one to a crystal that really has none."], "caution": "Some of these results are doubtful; see the notes after them.", "structure": {"cell": {"a": 5.149, "c": 7.054}, "sites": [["La", "1a", 0, 0, 0], ["Mo", "1b", 0, 0, 0.5], ["P", "2d", "1/3", "2/3", 0.2252], ["O", "2d", "1/3", "2/3", 0.0093], ["O", "6i", 0.1702, 0.8298, 0.2941]], "relaxed_in": "r²SCAN+U (U = 2.7 eV on Mo)", "starting_structure": "a calculated one from the Alexandria database"}, "values": {"infrared_active_lines": 11, "strongest_line_cm-1": null, "as_calculated_for_the_unstable_structure": {"strongest_line_cm-1": 1030, "its_intensity_km_per_mol": 6000, "total_intensity_km_per_mol": 10574, "highest_polar_longitudinal_frequency_cm-1": 1176, "lines": [{"frequency_cm-1": -64, "symmetry": "A2g", "relative_intensity": null, "raman_active": false, "kinetic_energy": "O 100%", "motion": "turns PO₄ groups"}, {"frequency_cm-1": -54, "symmetry": "Eu (⊥ c)", "relative_intensity": 7, "raman_active": false, "kinetic_energy": "La 49%, O 39%"}, {"frequency_cm-1": 93, "symmetry": "A1u", "relative_intensity": null, "raman_active": false, "kinetic_energy": "O 100%", "motion": "turns PO₄ groups"}, {"frequency_cm-1": 150, "symmetry": "Eg", "relative_intensity": null, "raman_active": true, "kinetic_energy": "O 89%"}, {"frequency_cm-1": 172, "symmetry": "Eu (⊥ c)", "relative_intensity": 0, "raman_active": false, "kinetic_energy": "O 73%, La 18%", "motion": "turns PO₄ groups"}, {"frequency_cm-1": 198, "symmetry": "A2u (∥ c)", "relative_intensity": 4, "raman_active": false, "kinetic_energy": "La 64%, O 18%"}, {"frequency_cm-1": 246, "symmetry": "Eg", "relative_intensity": null, "raman_active": true, "kinetic_energy": "O 85%"}, {"frequency_cm-1": 248, "symmetry": "Eu (⊥ c)", "relative_intensity": 18, "raman_active": false, "kinetic_energy": "Mo 54%, O 42%"}, {"frequency_cm-1": 275, "symmetry": "A1g", "relative_intensity": null, "raman_active": true, "kinetic_energy": "O 56%, P 44%", "motion": "shifts PO₄ groups"}, {"frequency_cm-1": 346, "symmetry": "A2u (∥ c)", "relative_intensity": 5, "raman_active": false, "kinetic_energy": "Mo 73%, O 15%"}, {"frequency_cm-1": 411, "symmetry": "Eu (⊥ c)", "relative_intensity": 0, "raman_active": false, "kinetic_energy": "O 98%", "motion": "bends PO₄ groups"}, {"frequency_cm-1": 414, "symmetry": "Eg", "relative_intensity": null, "raman_active": true, "kinetic_energy": "O 100%", "motion": "bends PO₄ groups"}, {"frequency_cm-1": 554, "symmetry": "A2u (∥ c)", "relative_intensity": 8, "raman_active": false, "kinetic_energy": "O 79%, P 21%", "motion": "bends PO₄ groups"}, {"frequency_cm-1": 579, "symmetry": "Eu (⊥ c)", "relative_intensity": 6, "raman_active": false, "kinetic_energy": "O 54%, P 42%", "motion": "bends PO₄ groups"}, {"frequency_cm-1": 579, "symmetry": "Eg", "relative_intensity": null, "raman_active": true, "kinetic_energy": "O 60%, P 40%", "motion": "bends PO₄ groups"}, {"frequency_cm-1": 592, "symmetry": "A1g", "relative_intensity": null, "raman_active": true, "kinetic_energy": "O 87%", "motion": "bends PO₄ groups"}, {"frequency_cm-1": 1030, "symmetry": "Eu (⊥ c)", "relative_intensity": 100, "raman_active": false, "kinetic_energy": "O 64%, P 36%", "motion": "stretches P–O antisymmetrically"}, {"frequency_cm-1": 1033, "symmetry": "A1g", "relative_intensity": null, "raman_active": true, "kinetic_energy": "O 93%", "motion": "stretches P–O"}, {"frequency_cm-1": 1033, "symmetry": "A2u (∥ c)", "relative_intensity": 1, "raman_active": false, "kinetic_energy": "O 99%", "motion": "stretches P–O symmetrically"}, {"frequency_cm-1": 1058, "symmetry": "Eg", "relative_intensity": null, "raman_active": true, "kinetic_energy": "O 66%, P 34%", "motion": "stretches P–O antisymmetrically"}, {"frequency_cm-1": 1082, "symmetry": "A2u (∥ c)", "relative_intensity": 25, "raman_active": false, "kinetic_energy": "O 59%, P 41%", "motion": "stretches P–O antisymmetrically"}, {"frequency_cm-1": 1139, "symmetry": "A1g", "relative_intensity": null, "raman_active": true, "kinetic_energy": "O 64%, P 36%", "motion": "stretches P–O antisymmetrically"}]}}, "ground_state": {"method": "r²SCAN+U", "program": "dft", "energy_above_hull_meV_per_atom": 49, "magnetic_order": "antiferromagnetic"}, "notes_on_the_results": {"notes": ["No line or strength counts as a value, since the structure is unstable.", "The Born charges, as means over directions and each element's atoms, are 4.17 for La, 3.65 for Mo, 3.88 for P and −1.95 for O. A line's dipole needn't follow from the mean Born charges, since their principal values run from 2.90 to 4.37 for P and from −3.49 to −0.94 for O.", "An imaginary frequency means that in r²SCAN+U the crystal would distort along that vibration. Moving the atoms along the vibration at 64i cm⁻¹ would lower the space group to P-3."]}, "run_times": {"this_property": ["r²SCAN+U finite-difference Γ-point phonons with their ground state (24 atoms, 36 k-points, spin-polarised): 3.1 min on 16 vCPUs (AMD EPYC).", "r²SCAN+U single point with Berry-phase polarisation, 23 runs (24 atoms, 5×5×5 k-mesh, spin-polarised): 21 to 59 s each on 16 vCPUs, summing to 15 min.", "HSE06 single point (24 atoms, 9 k-points, spin-polarised): 21 s on 16 vCPUs (AMD EPYC).", "HSE06 DFPT permittivity and Born charges with their ground state (24 atoms, 9 k-points, spin-polarised): 9.2 min on 16 vCPUs (AMD EPYC).", "Together these used 7.5 vCPU-hours."]}}